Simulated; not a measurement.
{"step": "Si2H6* → SiH3SiH2* + H*", "covered_by": "CO*, 9 in the cell, or 7.8 a nm²", "face": "NiSi₂(111)", "about": "Part of a network of reactions for the thermal atomic layer deposition of NiSi2 on itself. The slab was cut from the crystal at rev-vdW-DF2's lattice (a = 5.437 Å), and is 10.9 Å thick, with its lowest 50% of atoms held and Si outermost. In rev-vdW-DF2 it had the lowest surface energy of 18 endings of 9 low-index faces that aren't polar, each in its smallest cell, at chemical potentials midway between those of the film's equilibria with its two neighbouring solids. In rev-vdW-DF2's tests of this slab with Cl, CO and an adatom, a finer k-mesh than the energies' moved an energy of adsorption by up to 0.02 eV (2.5%), a wider cell (where the site was the same) by 0.009 eV (1.1%), and more held layers by 0.01 eV (1.2%), where the percentages are of those energies' mean size.", "method": "Plane-wave PAW DFT in our DFT code. rev-vdW-DF2 made the structures and vibrations, from starts that learned potentials proposed, and r²SCAN+rVV10, optB88-vdW and RPBE are single points on those structures. optB88-vdW is close kin to rev-vdW-DF2, so their agreement shows little. RPBE has no dispersion, so it binds large fragments too weakly, to the slab and to each other. A star marks what is adsorbed. Energies are electronic, with no zero-point energy unless they say so. PET-MAD ran with D3 dispersion. The slab is Ni36Si72, with its lowest 54 atoms held, in a cell of 1.15 nm² by 30 Å, with a dipole correction. Its k-mesh is 2×2 shifted for structures and 3×3 shifted for energies, which are extrapolated from a Gaussian smearing of 0.2 eV. Each energy had a search for lower electronic states. rev-vdW-DF2's also tested for a magnet, and the other methods have spin only where it found one. In a bond or a structure the slab's atoms are marked (s) and the layer's (l), and z is from the slab's highest atom under the layer alone. Atoms count as bonded within 1.22 times the sum of their covalent radii plus 0.1 Å, and hollows of different stacking aren't told apart. Wavenumbers are with the slab held still, so by the reduced mass the stretch of a bond to one of its atoms is too low, by up to about half where that atom is much the lighter. The layer is held still too, so the stretch of a heavy atom's bond to one of its light atoms can be several times too low. The layer's copies are spectators, and whatever the equation names is added to them. Every structure has that same count, which stay whole on the slab but are arranged anew, and its energy is taken against the layer alone, as its own search arranged it, which needn't be the lowest way. What is added can squeeze the spectators into the rest of a small cell, which can cost more than on a wide face at this coverage. Only a metal atom that is added, bare or in a complex, may bond to spectators, and not if one of its ligands is their like. Any other bond to one counts as another species, and so as another step. Whether such a layer would form, or last at a process's temperature, isn't tested here. Each reactant and product is at its lowest found, in a cell of its own with the whole layer. But Si2H6* was sought by landing the free molecule, so a lower form may lie behind a barrier. A path may pass through such a form, and the values still count from the given one.", "the_layer_alone_in_rev-vdW-DF2": {"copies_by_their_bonds": {"C to 1 Si": 5, "C to 1 Ni and 1 Si": 4}}, "search": "The learned potential PET-MAD began 18 scans and 40 guesses with the bonds half made, tried tops in 112 further arrangements of the spectators, and refined the lowest. DFT tried 2 of its lowest paths, and a lower one may exist. Moves between sites, of the spectators too, are taken to be faster than the step.", "known_errors": ["Against 15 barriers of small molecules on Ru, Rh, Ir and NiAl, derived from measurements (three are those of functionals that match molecular beams, one of them RPBE), the mean absolute error was 0.41 eV (46% of the mean size) in rev-vdW-DF2, 0.50 (55%) in r²SCAN+rVV10, 0.35 (39%) in optB88-vdW and 0.16 (18%) in RPBE. On average rev-vdW-DF2 put the 7 from the gas 0.56 eV (77%) too low, the 5 splittings on the surface 0.29 eV (31%) too low and the 3 recombinations 0.28 eV (22%) too high. In rev-vdW-DF2, 29 differences between them of over 0.2 eV (0.87 on average) were 58% off, and 86% had the right sign. So rev-vdW-DF2 missed our pass mark (0.2 eV and 25%, with differences under 50% off and 85% right in sign). RPBE met it. Trends between faces are barely tested. No measured case had a halogen, a precursor or a large ligand, or was on Mo or a silicide.", "That check is of clean faces. Among spectators only two values were checked, water's binding among O on Ru and CO's barrier to burning among O on Rh (with 0.44 of a layer, against the measured 0.5), and the mean absolute error was 0.18 eV (20% of the mean size) in rev-vdW-DF2, 0.33 (37%) in r²SCAN+rVV10, 0.18 (21%) in optB88-vdW and 0.27 (30%) in RPBE. These are too few for a pass.", "A lower arrangement may exist. A fragment that is no step's reactant has seldom had such a start.", "Of 161 random states and tops on covered faces, a search twice as long from another seed found one lower by over 0.1 eV for 29 (18%), by 1.12 eV at most, and only a higher one for 25. It found one for 1 of the 2 that had none.", "In 14 random cases with no spin in the narrower cells, VASP's r²SCAN+rVV10 gave the saddles' heights over their two ends within 0.008 eV of this program's on average (1.0% of their mean size), and 0.04 eV at worst."], "outcome": "On the lowest proposed path DFT couldn't converge this step's saddle, so the barrier is only an estimate, which may be too high or too low. The top is no stationary point: DFT relaxed it with its reacting coordinates held where PET-MAD's path was highest, and with springs on any other bond within the adsorbate that was about to part. ", "top_above_the_reactants_eV": {"clean": {"rev-vdW-DF2": 0.55, "r²SCAN+rVV10": 0.57, "optB88-vdW": 0.6, "RPBE": 0.67}}, "top_above_the_free_molecule_eV": {"clean": {"rev-vdW-DF2": 0.19, "r²SCAN+rVV10": 0.22, "optB88-vdW": 0.16, "RPBE": 0.87}}, "top_above_the_products_eV": {"clean": {"rev-vdW-DF2": 1.31, "r²SCAN+rVV10": 1.55, "optB88-vdW": 1.33, "RPBE": 1.36}}, "reaction_energy_eV": {"covered": {"r²SCAN+rVV10": -0.8, "RPBE": -0.42, "signs": "agree"}, "clean": {"rev-vdW-DF2": -0.76, "r²SCAN+rVV10": -0.98, "optB88-vdW": -0.74, "RPBE": -0.68}}, "in_rev-vdW-DF2": {"apart": {"Si2H6*": "it lies clear of the slab", "H*": "H to 1 Si", "SiH3SiH2*": "Si to 1 Si"}, "at_the_top": {"bonds_to_the_slab_Å": {"Si1–Si(s)": [2.85], "H2–Si(s)": [1.81]}, "own_bonds_Å": {"Si1–H2": 1.68, "Si1–H3": 1.5, "Si1–H4": 1.5, "Si1–Si5": 2.34, "Si5–H6": 1.5, "Si5–H7": 1.49, "Si5–H8": 1.49}, "bader_charge_e": -0.08, "bader_charges_e": {"Si1": 1.57, "H2": -0.57, "H3": -0.62, "H4": -0.63, "Si5": 2.05, "H6": -0.64, "H7": -0.62, "H8": -0.62}, "work_function_eV": {"the_layer_alone": 5.31, "with_it": 5.07}, "wavenumbers_cm-1": "245i 63 79 88 137 179 310 361 418 452 543 575 619 779 843 896 907 944 1249 2087 2116 2125 2157 2181", "to_the_nearest_spectators_Å": ["H6–O(l) 2.58", "H4–C(l) 2.81", "H2–C(l) 3.12"], "structure_Å": "Si1 0.00 0.00 2.43; H2 -1.25 -0.14 1.32; H3 -0.81 -0.79 3.42; H4 1.32 -0.70 2.47; Si5 -0.03 2.23 3.13; H6 0.30 3.12 1.97; H7 0.98 2.45 4.21; H8 -1.40 2.54 3.61; Si(s) 0.91 0.55 -0.21; Si(s) -2.46 0.32 0.06; O(l) 0.88 5.64 1.99; C(l) 3.31 -2.37 1.40; C(l) -3.91 1.40 0.77"}}, "notes": ["In RPBE the reactant lies above the free molecule at this structure, so barriers and rates from that state mean little there."], "doubts": ["The barrier to getting through the layer from the gas has no estimate here, and may be what limits this step.", "Some of these results are doubtful; see the notes after them."], "notes_on_the_results": {"doubts": ["Si2H6*, with the layer, moves an atom of the slab by about 0.94 Å, so it doesn't simply lie on the face as that was cut.", "In rev-vdW-DF2 2 of 4 starts of SiH3SiH2* didn't stay as they were. The lowest of those bonded to a spectator, or changed or pushed off one, 0.53 eV below the given state, which may be short-lived.", "The top, with the layer, moves an atom of the slab by about 0.76 Å, so it doesn't simply lie on the face as that was cut.", "The layer itself may not last. In rev-vdW-DF2 a structure of it in which two copies came within bonding distance lay 0.56 eV lower, and was set aside."]}, "run_times": ["a search for a fragment's layers with the learned potential PET-MAD (144 atoms): 4,482 s on 16 vCPUs (AMD EPYC).", "anneals by molecular dynamics, and relaxations with a learned potential, and not DFT (126 atoms): 130 s on one shared H100.", "relaxations with a learned potential, and not DFT (126 atoms): 2 s on one shared H100.", "rev-vdW-DF2 relaxation of a slab in our DFT code, 5 runs (126 atoms): 281 to 868 s each on 16 vCPUs (AMD EPYC, Intel Xeon).", "rev-vdW-DF2 single point on a slab in our DFT code, with a search for lower electronic states, 4 runs (126 to 134 atoms): 54 to 514 s each on 16 vCPUs (AMD EPYC, Intel Xeon).", "a search for a fragment's poses with the learned potential PET-MAD (116 atoms): 408 s on 16 vCPUs (AMD EPYC).", "a search for a step's saddles with the learned potential PET-MAD, 2 runs (116 to 134 atoms): 2,474 to 2,933 s each on 16 vCPUs (AMD EPYC).", "a search for a fragment's poses among spectators with the learned potential PET-MAD (134 atoms): 1,048 s on 16 vCPUs (AMD EPYC).", "rev-vdW-DF2 search for a saddle and its ends in our DFT code, with the learned potential PET-MAD choosing the steps (134 atoms): 3,481 s on 16 vCPUs (Intel Xeon).", "r²SCAN+rVV10 single point on a slab in our DFT code, with a search for lower electronic states, 2 runs (126 to 134 atoms): 183 to 324 s each on 16 vCPUs (AMD EPYC, Intel Xeon).", "optB88-vdW single point on a slab in our DFT code, with a search for lower electronic states, 2 runs (126 to 134 atoms): 81 to 225 s each on 16 vCPUs (AMD EPYC, Intel Xeon).", "RPBE single point on a slab in our DFT code, with a search for lower electronic states, 2 runs (126 to 134 atoms): 70 to 95 s each on 16 vCPUs (AMD EPYC).", "rev-vdW-DF2 force constants of an adsorbate by finite differences in our DFT code, 2 runs (134 atoms): 403 s each on 16 vCPUs (AMD EPYC)."]}